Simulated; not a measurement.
{"title": "The residual resistivity of Pd2Si (Fe2P type) with Si on sites of Pd, 5.8 for each 100 of all its sites, which is 9% of its Pd sites", "composition, at.%": {"Si": 39.2, "Pd": 60.8}, "the perfect crystal": "Pd2Si (Fe2P type), P-62m (189)", "series": ["The residual resistivity of Pd2Si (Fe2P type) with Si on sites of Pd", "The residual resistivity of Pd2Si (Fe2P type) with defects, about 6 for each 100 of all the crystal's sites", "The residual resistivity of silicides with Si on sites of the other element, about 6 for each 100 of all the crystal's sites"], "method": "The Kubo–Greenwood formula, summed by our own script on the levels and velocities of plane-wave PAW DFT in VASP 6.6.1, in r²SCAN, PBEsol and LDA, all on structures that PBEsol relaxed at 400 eV on 2×2×2 k-points. Each method has one self-consistent run on each cell, on 8 other inequivalent k-points, at 400 eV, with a Gaussian smearing of 0.1 eV and the PBE PAW datasets Si and Pd. These cells have no spin, since PBEsol, begun with parallel moments, had kept none over 0.15 μB by the end of its relaxation, though its iterations can lose weak ones. A periodic cell conducts perfectly by itself, so each one's conductivity, as a mean over directions, was summed with an added scattering rate η of 0.1 to 0.5 eV (a Lorentzian's half width), and fitted to 1/(ρ + aη) + cη. The result is the cells' mean ρ, and the extrapolation is our own. The atoms are at rest, so it leaves out phonons, as well as grain boundaries, surfaces, spin–orbit coupling and localisation beyond the cell.", "structures found by": "Three supercells of different shapes each had 63 Si and 126 Pd sites. In each, 11 random Pd atoms were replaced by Si. Each cell was shaken and relaxed on the learned potential PET-MAD, and PBEsol then relaxed its atoms and its cell. The disorder is frozen in, and wasn't annealed. We didn't calculate whether the crystal would hold so much, or would hold it in this form, so a real film may instead have other defects, clusters or a second phase.", "our tests": "We compared about 680 of our results with about 3 defects for each 100 sites, in PBEsol, with the dilute limit by another method and program, which they needn't match exactly. In hosts with ample carriers, about 530 defects with no spin gave a median of 0.99 times that limit, with four fifths between 0.78 and 1.22 times, and all between 0.3 and 2.5. Another 70 weak scatterers, whose limit is under 5 µΩ·cm, gave 0.8 to 2.3 times, and 34 that were run with spin 0.2 to 1.9. In semimetals and other hosts with few carriers, 46 gave 0.1 to 3.3 times. That leaves out the cases that we call unresolved and ten whose guests lay in another place, and no larger amount was compared. The functionals share these errors, so their spread is no bound on them.", "lab check": "This method narrowly passed its lab check on crystals. r²SCAN (or PBEsol, for three with moments) was off by a factor of 1.32 on average, where our limit for passing is 1.35, against the measured residual resistivities of 21 crystals with 2 to 26% of vacancies or solutes. It gave 0.6 to 1.3 times the measured value, but 3.5 times for one nitride whose perfect crystal is unstable. It put in the right order all ten pairs that differ only in amount, and whose measured values differ by over 20%. None had interstitials or exchanged atoms, and none was of NiAl, TiN, Ru, Mo, Rh or Ir.", "doubts": ["Some of these results are doubtful; see the notes after them."], "results": {"r²SCAN": {"the residual resistivity, in µΩ·cm": 133, "the same from each cell alone, µΩ·cm": [116, 147, 137], "the same from η of 0.2 to 0.6 eV, µΩ·cm": 139, "the same for the perfect crystal, which should give zero, µΩ·cm": 3.5, "states at the Fermi level, per eV and atom": 0.24, "the perfect crystal's states there": 0.18}, "PBEsol": {"the residual resistivity, in µΩ·cm": 134, "the same from each cell alone, µΩ·cm": [115, 148, 138], "the same from η of 0.2 to 0.6 eV, µΩ·cm": 139, "the same for the perfect crystal, which should give zero, µΩ·cm": 4.0, "states at the Fermi level, per eV and atom": 0.26, "the perfect crystal's states there": 0.19}, "LDA": {"the residual resistivity, in µΩ·cm": 133, "the same from each cell alone, µΩ·cm": [114, 147, 138], "the same from η of 0.2 to 0.6 eV, µΩ·cm": 139, "the same for the perfect crystal, which should give zero, µΩ·cm": 4.0, "states at the Fermi level, per eV and atom": 0.26, "the perfect crystal's states there": 0.19}}, "the methods' range, as % of their mean": 1, "the resistivity over the number of defects for each 100 of all the sites, µΩ·cm": {"r²SCAN": 23, "PBEsol": 23, "LDA": 23}, "each element's rough share of the states at the Fermi level within the atoms' spheres, in r²SCAN, %": {"Si": 21, "Pd": 79}, "the relaxed cells, in PBEsol": {"density, g/cm³": 8.99, "the perfect crystal's density, g/cm³": 9.61, "swelling over the perfect crystal with as many sites, % by volume (unsure by 0.5 points or more)": 0.9, "the largest principal strain of any cell against the perfect crystal, at equal volumes, % (unsure by up to 2 points)": 8.8, "rms move of the atoms from their sites, Å": 0.25, "shortest and typical distance from an atom of the first element to the nearest of the second, Å": {"Si–Si": [2.32, 2.74], "Si–Pd": [2.33, 2.41], "Pd–Pd": [2.71, 2.79]}}, "the first cell": {"vectors, Å": [[0.048, -11.587, 6.37], [-10.18, 5.84, 6.38], [-10.157, -5.772, -9.592]], "atoms, Å": [["Si", -13.47, -7.72, 0.01], ["Si", -10.07, -9.61, -0.06], ["Si", -13.48, -11.63, 1.52], ["Si", -13.33, -7.89, 3.15], ["Si", -10.02, -9.73, 3.06], ["Si", -13.56, -0.08, -1.71], ["Si", -15.79, -7.45, 3.33], ["Si", -16.85, -1.97, -0.28], ["Si", -13.5, -3.81, 0.18], ["Si", -16.83, -5.67, 1.85], ["Si", -6.83, -7.4, -3.13], ["Si", -13.6, -3.67, 3.16], ["Si", -6.84, -11.5, -1.97], ["Si", -12.04, -5.72, 3.03], ["Si", -15.96, -3.78, 3.29], ["Si", -6.75, -7.63, 0.07], ["Si", -13.62, -3.71, 6.43], ["Si", -6.68, -11.6, 1.46], ["Si", -11.99, -5.66, 6.54], ["Si", -6.71, -7.81, 3.25], ["Si", -3.41, -9.72, 3.29], ["Si", -6.62, -11.64, 4.93], ["Si", -10.01, -13.38, -0.15], ["Si", -6.82, -15.39, -0.1], ["Si", -9.96, -5.98, -4.89], ["Si", -11.36, -3.57, -4.77], ["Si", -10.03, -1.81, -3.21], ["Si", -6.84, -3.77, -3.18], ["Si", -10.28, -5.73, -1.57], ["Si", -10.39, -2.06, -0.16], ["Si", -6.92, -3.84, 0.1], ["Si", -10.01, -5.82, 1.79], ["Si", -10.4, -1.78, 3.14], ["Si", -6.69, -3.95, 3.14], ["Si", -10.01, -5.71, 4.65], ["Si", -8.05, -2.15, 4.83], ["Si", -10.28, -1.9, 6.45], ["Si", -6.7, -3.87, 6.41], ["Si", -10.02, -5.71, 8.0], ["Si", -10.16, -1.9, 9.61], ["Si", -16.91, -9.55, -0.04], ["Si", -10.19, -5.94, 11.17], ["Si", -13.68, -7.81, 6.35], ["Si", -10.3, -9.44, 6.24], ["Si", -13.77, 0.13, 1.46], ["Si", -8.88, 0.04, -0.17], ["Si", -3.43, -1.93, -3.16], ["Si", -10.26, 1.92, 3.21], ["Si", -13.61, 0.15, 4.82], ["Si", -3.39, -1.98, -0.02], ["Si", -10.16, 1.87, 6.31], ["Si", -3.37, -5.91, 1.65], ["Si", -3.17, -1.75, 3.53], ["Si", -9.81, -9.61, -6.36], ["Si", -3.39, -5.79, 4.74], ["Si", -5.69, -1.81, 3.28], ["Si", -2.2, -4.12, 3.08], ["Si", -13.52, -7.64, -3.14], ["Si", -10.22, -9.54, -3.0], ["Si", -13.52, -11.56, -1.53], ["Si", -6.71, -7.74, 6.43], ["Si", -3.32, -9.64, 6.36], ["Si", -6.82, -0.12, 1.75], ["Si", -6.79, -7.61, 9.54], ["Si", -13.73, -3.82, -6.67], ["Si", -6.68, 0.14, 4.61], ["Si", -16.96, -2.0, -3.22], ["Si", -13.58, -3.89, -3.2], ["Si", -17.13, -5.86, -1.6], ["Si", -14.4, -5.85, -1.59], ["Si", -10.25, -13.26, -3.4], ["Si", -16.77, -9.7, 2.91], ["Si", -10.21, -5.77, -8.04], ["Si", -19.34, -9.79, 2.94], ["Pd", -8.48, -11.53, -0.2], ["Pd", -15.94, -7.24, 0.05], ["Pd", -12.55, -9.96, 0.01], ["Pd", -10.73, -11.57, 1.48], ["Pd", -14.72, -9.24, 1.59], ["Pd", -11.29, -8.04, 1.67], ["Pd", -8.45, -11.55, 3.19], ["Pd", -12.44, -10.09, 3.16], ["Pd", -10.86, -0.05, -1.59], ["Pd", -14.82, -9.32, 4.58], ["Pd", -11.58, -7.68, 4.87], ["Pd", -12.04, -5.77, 0.2], ["Pd", -9.02, -7.36, -6.59], ["Pd", -15.84, -4.38, -0.08], ["Pd", -14.24, -5.97, 1.9], ["Pd", -17.86, -3.3, 1.61], ["Pd", -15.12, -2.13, 1.52], ["Pd", -9.23, -7.31, -3.12], ["Pd", -13.73, -5.74, 4.83], ["Pd", -7.95, -9.21, -1.68], ["Pd", -4.82, -7.86, -1.55], ["Pd", -9.19, -7.3, -0.02], ["Pd", -5.76, -10.12, -0.24], ["Pd", -4.03, -11.68, 1.45], ["Pd", -7.94, -9.33, 1.51], ["Pd", -4.76, -8.08, 1.55], ["Pd", -12.05, -5.74, 9.61], ["Pd", -9.1, -7.55, 3.34], ["Pd", -5.8, -10.11, 3.18], ["Pd", -4.15, -11.64, 4.87], ["Pd", -7.97, -9.49, 4.99], ["Pd", -4.73, -8.08, 4.82], ["Pd", -15.54, 0.06, -0.24], ["Pd", -12.44, -13.36, 0.07], ["Pd", -9.37, -4.13, -6.31], ["Pd", -7.52, -5.66, -4.83], ["Pd", -7.99, -13.76, 1.5], ["Pd", -5.24, -5.63, -3.19], ["Pd", -12.48, -1.68, -3.37], ["Pd", -9.37, -4.13, -3.26], ["Pd", -7.55, -5.58, -1.57], ["Pd", -11.66, -3.63, -1.57], ["Pd", -8.09, -2.2, -1.51], ["Pd", -5.26, -5.62, 0.14], ["Pd", -12.71, -1.52, 0.07], ["Pd", -9.36, -4.23, 0.06], ["Pd", -7.58, -5.72, 1.7], ["Pd", -11.49, -3.52, 1.76], ["Pd", -8.48, -1.89, 1.33], ["Pd", -5.22, -5.85, 3.18], ["Pd", -12.8, -1.41, 3.09], ["Pd", -9.09, -3.83, 3.31], ["Pd", -7.47, -5.73, 4.77], ["Pd", -11.61, -3.62, 4.74], ["Pd", -5.18, -5.73, 6.37], ["Pd", -12.64, -1.53, 6.4], ["Pd", -9.18, -4.06, 6.24], ["Pd", -7.51, -5.7, 7.96], ["Pd", -11.43, -3.6, 7.92], ["Pd", -8.09, -2.22, 8.03], ["Pd", -15.44, -11.49, 0.07], ["Pd", -2.43, -7.53, 3.22], ["Pd", -9.18, -4.16, 9.67], ["Pd", -17.81, -11.67, 1.65], ["Pd", -1.16, -9.4, 4.89], ["Pd", -18.1, -8.02, 1.73], ["Pd", -16.05, -7.27, 6.0], ["Pd", -12.64, -9.98, 6.25], ["Pd", -10.82, 0.11, 1.47], ["Pd", -15.06, 2.32, 1.43], ["Pd", -11.6, -7.8, 7.81], ["Pd", -8.71, -0.05, 3.36], ["Pd", -5.81, -13.13, 3.17], ["Pd", -12.71, 1.65, 3.02], ["Pd", -11.07, 0.05, 4.75], ["Pd", -4.62, -3.48, -1.56], ["Pd", -11.5, 3.52, 4.76], ["Pd", -8.68, -0.12, 6.23], ["Pd", -5.84, -1.72, 0.18], ["Pd", -2.39, -4.23, 0.1], ["Pd", -10.89, 0.05, 8.11], ["Pd", -4.31, -3.44, 1.91], ["Pd", -1.41, -2.22, 1.78], ["Pd", -18.74, -5.79, 0.21], ["Pd", -11.09, -11.31, -4.95], ["Pd", -4.53, -3.5, 4.73], ["Pd", -11.25, -8.18, -4.9], ["Pd", -8.81, -11.4, -3.34], ["Pd", -5.89, -1.56, 6.24], ["Pd", -12.65, -9.92, -3.12], ["Pd", -10.96, -11.56, -1.58], ["Pd", -14.88, -9.25, -1.57], ["Pd", -11.49, -7.9, -1.58], ["Pd", -1.94, -0.07, 0.05], ["Pd", -9.15, -7.32, 6.36], ["Pd", -5.73, -10.05, 6.57], ["Pd", -4.19, -0.23, 1.82], ["Pd", -8.41, 1.93, 1.43], ["Pd", -4.64, -7.88, 8.0], ["Pd", -11.93, -5.5, -6.32], ["Pd", -9.22, -7.46, 9.45], ["Pd", -6.0, 1.75, 3.01], ["Pd", -14.35, -5.57, -4.95], ["Pd", -8.08, 2.28, 4.81], ["Pd", -14.86, -2.32, -4.82], ["Pd", -11.91, -5.72, -3.46], ["Pd", -9.32, 4.11, 6.49], ["Pd", -15.98, -4.34, -3.12], ["Pd", -18.21, -3.67, -1.67], ["Pd", -14.77, -2.28, -1.66], ["Pd", -15.41, -11.66, 3.1], ["Pd", -2.46, -7.33, 6.32], ["Pd", -17.92, 0.44, -1.84], ["Pd", -11.21, -15.06, -1.84], ["Pd", -8.26, -13.92, -1.84]]}, "notes_on_the_results": {"doubts": ["In our other runs, in r²SCAN, this crystal distorted easily beside a defect, so part of the value may come from the host's own distortion.", "In the relaxation up to 11 of a cell's atoms on sites moved by over 0.6 Å, so many of its defects may have changed their form, and the name says only how they began.", "A cell changed its shape by 9%, which a film's surroundings might not allow. So it may no longer have the named structure."]}, "run_times": ["relaxations with the learned potential PET-MAD, and not DFT, 4 runs (189 atoms): 47 to 131 s each on 4 vCPUs (AMD EPYC).", "PBEsol test for moments, in VASP, 4 runs (189 atoms): 1,319 to 1,829 s each on 32 vCPUs (AMD EPYC).", "PBEsol relaxation, in VASP, 8 runs (189 atoms): 374 to 4,325 s each on 32 vCPUs (AMD EPYC, Intel Xeon).", "r²SCAN single point with optical matrix elements, in VASP, 6 runs (189 atoms): 1,679 to 3,918 s each on 32 vCPUs (AMD EPYC).", "PBEsol single point with optical matrix elements, in VASP, 6 runs (189 atoms): 1,007 to 2,458 s each on 32 vCPUs (AMD EPYC, Intel Xeon).", "LDA single point with optical matrix elements, in VASP, 6 runs (189 atoms): 772 to 1,864 s each on 32 vCPUs (AMD EPYC, Intel Xeon)."]}